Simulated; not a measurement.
{"formula": "Cu3Fe2(SeO3)6", "space_group": "P2_1/c", "property": "relaxed structure and formation energy", "method": {"name": "r²SCAN+U (U = 2.5 eV on Fe)", "program": "dft", "known_error": "On oxides and halides with a U in our tests, it missed measured formation enthalpies by 0.03 eV per atom and volumes by 1% on average. Its competing phases and elements may have used any of our builds. Put on one zero, their energies agreed within 0.13 meV per atom in nine of ten, but about one magnetic run in fifty ended in another state."}, "notes": ["The hull is built from a list of measured and predicted phases of these elements, in the same method. Most of those were relaxed by a learned potential and then loosely by DFT, which in a few left the potential's cell as it was.", "The energies of the metals with a U, and of O₂, F₂ and Cl₂, each have a shift that is fitted to measured formation enthalpies.", "A label such as Cu1 counts that element's sites, in the structure's order.", "The formation energy is relative to fcc Cu, Fe's fitted energy, trigonal Se and O₂'s fitted energy.", "A real form can lie above another if it is made at high pressure or temperature. DFT can also misrank two forms, as r²SCAN puts rutile above anatase, and hcp Co above bcc.", "r²SCAN binds monovalent Cu in oxides too weakly against divalent Cu and the metal, by about 0.1 eV for each Cu atom in our test against measurement. So it makes Cu₂O unstable against CuO and Cu, though the real one is stable.", "Its gap is called direct or indirect in the zone of the magnetic cell, which is twice as large as the crystal's primitive cell and folds its bands.", "r²SCAN+U can choose the wrong magnetic order, or give one to a crystal that really has none."], "caution": "Some of these results are doubtful; see the notes after them.", "values": {"formation_energy_eV_per_atom": -1.029, "energy_above_hull_meV_per_atom": 6, "band_gap_eV": 1.33, "gap_is_direct": true, "least_direct_gap_eV": 1.33, "density_g_per_cm3": 4.53, "volume_Å3_per_atom": 13.45, "magnetic_order": "antiferromagnetic", "kind_of_order_is_decided_in_this_method": true, "net_moment_μB_per_formula_unit": 0.0, "dimensions_of_bonding": 3, "is_polar": false, "nearest_neighbours_Å": {"Se–O": 1.68, "Cu–O": 1.91, "Fe–O": 1.98}, "neighbours": {"Cu1": "6 O (2 at 1.97, 2 at 1.98 and 2 at 2.80 Å) [CuO₄ square; 2 more O at 2.95 Å]", "Cu2": "5 O (4 at 1.91 to 1.96 and 1 at 2.24 Å)", "Fe": "6 O at 1.98 to 2.16 Å [FeO₆ octahedron, angles 83 to 97°]", "Se1, Se2 and Se3": "3 O at 1.68 to 1.75 Å [SeO₃ trigonal pyramid]", "O1, O2, O7 and O8": "1 Se at 1.68 to 1.71 Å and 1 Fe at 1.98 to 2.02 Å (Se–O–Fe 123 to 130°)", "O3": "1 Se at 1.75 Å, 1 Cu at 1.97 Å and 1 Fe at 2.16 Å", "O4 and O5": "1 Se at 1.73 Å and 2 Cu at 1.94 to 1.98 Å", "O6": "1 Se at 1.70 Å and 2 Cu at 1.91 and 2.80 Å", "O9": "1 Se at 1.73 Å, 1 Fe at 2.05 Å and 1 Cu at 2.24 Å"}, "shortest_distances_of_other_pairs_Å": {"Cu–Cu": 3.06, "Cu–Fe": 3.49}, "lowest_mixture_of_other_formulas": [{"formula": "CuSeO3", "space_group": "Pbca", "share_of_atoms": 0.517, "formation_energy_eV_per_atom": -0.878, "structure_is_from": "the Materials Project"}, {"formula": "Fe2(SeO3)3", "space_group": "P6_3/m", "share_of_atoms": 0.483, "formation_energy_eV_per_atom": -1.183}], "energy_above_that_mixture_meV_per_atom": -3}, "measured": ["Measured at 293 K: a = 5.362 Å, b = 18.840 Å, c = 9.101 Å and β = 123.33° (Acta Chemica Scandinavica, 1997; COD 1557191). The relaxed volume is 1.5% larger. In the measured cell, the relaxed fractional coordinates put every atom within 0.14 Å of its measured place.", "Measured: volume 13.24 Å³/atom (293 K, diffraction).", "Measured: volume 13.42 Å³/atom (293 K, diffraction)."], "structure": {"cell": {"a": 5.418, "b": 18.953, "c": 9.151, "beta": 123.9}, "sites": [["Cu", "2a", 0, 0, 0], ["Cu", "4e", 0.2925, 0.0116, 0.6789], ["Fe", "4e", 0.2719, 0.1566, 0.2395], ["Se", "4e", 0.0369, 0.7211, 0.0609], ["Se", "4e", 0.2373, 0.5961, 0.8591], ["Se", "4e", 0.4255, 0.6166, 0.4736], ["O", "4e", 0.013, 0.714, 0.2393], ["O", "4e", 0.0716, 0.1935, 0.9929], ["O", "4e", 0.0762, 0.5781, 0.3881], ["O", "4e", 0.1283, 0.5368, 0.9558], ["O", "4e", 0.2986, 0.5389, 0.7351], ["O", "4e", 0.3299, 0.0566, 0.8774], ["O", "4e", 0.4083, 0.1092, 0.471], ["O", "4e", 0.4119, 0.7298, 0.162], ["O", "4e", 0.4751, 0.5933, 0.3092]], "relaxed_in": "r²SCAN+U (U = 2.5 eV on Fe)", "before_relaxation": {"source": "a measured one from the Crystallography Open Database", "space_group": "P2_1/c", "cell": {"a": 5.362, "b": 18.84, "c": 9.101, "beta": 123.33}, "sites": [["Cu", "2a", 0, 0, 0], ["Cu", "4e", 0.2846, 0.007, 0.6796], ["Fe", "4e", 0.2674, 0.157, 0.2426], ["Se", "4e", 0.0408, 0.7218, 0.0588], ["Se", "4e", 0.241, 0.598, 0.8597], ["Se", "4e", 0.4319, 0.6169, 0.4746], ["O", "4e", 0.0161, 0.7149, 0.2368], ["O", "4e", 0.0705, 0.1928, 0.9959], ["O", "4e", 0.0828, 0.578, 0.386], ["O", "4e", 0.1197, 0.5432, 0.9576], ["O", "4e", 0.2964, 0.5393, 0.7377], ["O", "4e", 0.3276, 0.0577, 0.8777], ["O", "4e", 0.4023, 0.1086, 0.4707], ["O", "4e", 0.4163, 0.7305, 0.1592], ["O", "4e", 0.4867, 0.5925, 0.3109]]}}, "notes_on_the_results": {"notes": ["DFT reaches this structure both by itself and after a learned potential has taken the relaxation's first steps. No distortion of lower symmetry was looked for, except any that an order of spins or orbitals brings, so the crystal may be unstable against one.", "Through its 6 O, Cu1 shares corners with 4 Cu (Cu–O–Cu 113 to 117°), 2 Fe and 6 Se. Through its 5 O, Cu2 shares an edge with 1 Cu, and corners with 2 Cu (Cu–O–Cu 113 to 117°), 1 Fe and 5 Se. Through its 6 O, Fe shares corners with 2 Cu and 6 Se. Through its 3 O, Se1 shares corners with 3 Fe. Through its 3 O, Se2 shares corners with 4 Cu and 1 Fe. Through its 3 O, Se3 shares corners with 4 Cu and 2 Fe.", "The crystal lies 6 meV per atom above another structure of this formula, a measured one (COD 1558109) in space group P2_1/c too but with its atoms arranged differently. That structure has a formation energy of −1.035 eV per atom and 13.4 Å³ per atom, and is listed with 58 atoms in its primitive cell. On its own mesh of k-points, that structure's gap is 1.3 eV in r²SCAN+U (a full calculation may find another magnetic order, and a gap that differs by about 1 eV).", "Occupations of the d shells' natural orbitals, out of 1 for each spin, with U = 2.5 eV on Fe: Fe, majority 1.00 × 2, 0.99 × 3 and minority 0.25, 0.24, 0.10, 0.09, 0.08.", "The crystal has moments on Cu, which has no U, and in our tests on such compounds the gap in r²SCAN+U was typically a third of HSE06's."]}, "run_times": {"relaxation_and_ground_state": ["The learned potential PET-OMat, first guess at the structure, which DFT may not use (58 atoms): 17 s on 4 vCPUs (AMD EPYC).", "r²SCAN+U single point, 33 runs: from 15 s (58 atoms, 12 k-points, light settings) to 7.3 min (116 atoms, 24 k-points, spin-polarised) on 16 vCPUs (AMD EPYC), summing to 33 min.", "r²SCAN+U relaxation, 5 runs (spin-polarised): from 63 s (58 atoms, 12 k-points, 7 steps) to 5.2 min (116 atoms, 8 k-points, 7 steps) on 16 vCPUs (AMD EPYC), summing to 12 min.", "r²SCAN+U single point with band energies, 3 runs (116 atoms, 24 k-points, spin-polarised): from 6.5 min (bands at 10 k-points) to 9.5 min (bands at 35 k-points) on 16 vCPUs (AMD EPYC), summing to 25 min.", "Together these used 19 vCPU-hours."]}}